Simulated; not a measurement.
{"formula": "Bi4(BO3)4(O2)", "space_group": "P-1", "property": "relaxed structure and formation energy", "method": {"name": "r²SCAN", "program": "dft", "known_error": "On oxides and halides in our tests, it missed measured formation enthalpies by 0.07 eV per atom and volumes by 1% on average. Its competing phases and elements may have used any of our builds. Put on one zero, their energies agreed within 0.13 meV per atom in nine of ten, but about one magnetic run in fifty ended in another state."}, "notes": ["The values with spin–orbit coupling rest on a further run, with no atom moved and the spins started along c. All the others leave it out. In our tests on four compounds of Pb, formation energies lay 0.12 eV per atom below measured enthalpies on average without the coupling, and 0.03 below with it.", "The hull is built from a list of measured and predicted phases of these elements, in the same method. Most of those were relaxed by a learned potential and then loosely by DFT, which in a few left the potential's cell as it was.", "The formula unit of a net moment is Bi₂B₂O₇.", "Without spin–orbit coupling, which lowers free atoms of Tl, Pb, Bi and Po, the cohesive energy is too high.", "A label such as Bi1 counts that element's sites, in the structure's order.", "The formation energy is relative to rhombohedral Bi, α-rhombohedral B and O₂ molecules.", "Where the moments lie on non-metals, the gap in r²SCAN can be far narrower than a hybrid functional's.", "r²SCAN can choose the wrong magnetic order, or give one to a crystal that really has none."], "caution": "Some of these results are doubtful; see the notes after them.", "structure": {"cell": {"a": 5.241, "b": 8.152, "c": 8.542, "alpha": 116.65, "beta": 95.38, "gamma": 92.67}, "sites": [["Bi", "2i", 0.1376, 0.198, 0.4415], ["Bi", "2i", 0.2867, 0.532, 0.1728], ["B", "2i", 0.1698, 0.2504, 0.8444], ["B", "2i", 0.3603, 0.6226, 0.6487], ["O", "2i", -0.0106, 0.3196, 0.9592], ["O", "2i", 0.0799, 0.9729, 0.9503], ["O", "2i", 0.1032, 0.134, 0.6696], ["O", "2i", 0.24, 0.7232, 0.5755], ["O", "2i", 0.2417, 0.4748, 0.6639], ["O", "2i", 0.3802, 0.3333, 0.2927], ["O", "2i", 0.4189, 0.3221, 0.9264]], "relaxed_in": "r²SCAN", "before_relaxation": {"source": "a calculated one from the Alexandria database", "space_group": "P-1", "cell": {"a": 5.576, "b": 8.24, "c": 8.63, "alpha": 112.99, "beta": 99.44, "gamma": 95.87}, "sites": [["Bi", "2i", 0.0903, 0.2118, 0.4484], ["Bi", "2i", 0.3047, 0.5261, 0.1647], ["B", "2i", 0.1758, 0.2523, 0.8391], ["B", "2i", 0.3878, 0.6204, 0.6335], ["O", "2i", 0.004, 0.3202, 0.934], ["O", "2i", 0.0835, 0.9769, 0.9622], ["O", "2i", 0.1136, 0.1314, 0.6681], ["O", "2i", 0.2673, 0.7056, 0.5422], ["O", "2i", 0.2693, 0.4783, 0.6622], ["O", "2i", 0.3601, 0.3279, 0.2991], ["O", "2i", 0.4202, 0.3205, 0.9342]]}}, "values": {"formation_energy_eV_per_atom": -1.717, "energy_above_hull_meV_per_atom": 90, "cohesive_energy_eV_per_atom": 5.07, "band_gap_eV": 1.61, "gap_is_direct": false, "least_direct_gap_eV": 1.66, "density_g_per_cm3": 5.67, "volume_Å3_per_atom": 14.69, "magnetic_order": "ferromagnetic", "kind_of_order_is_decided_in_this_method": false, "net_moment_μB_per_formula_unit": 1.0, "formation_energy_with_spin_orbit_eV_per_atom": -1.629, "band_gap_with_spin_orbit_eV": 1.62, "dimensions_of_bonding": 3, "is_polar": false, "nearest_neighbours_Å": {"O–O": 1.2, "B–O": 1.36, "Bi–O": 2.12}, "neighbours": {"Bi1": "5 O at 2.12 to 2.64 Å [1 more O at 3.07 Å]", "Bi2": "6 O (5 at 2.23 to 2.43 and 1 at 2.74 Å) [1 more O at 3.12 Å]", "B1 and B2": "3 O at 1.36 to 1.39 Å", "O1, O6 and O7": "1 B at 1.38 to 1.39 Å and 2 Bi at 2.23 to 2.43 Å", "O2": "1 O at 1.20 Å", "O3 and O5": "1 B at 1.36 to 1.39 Å and 2 Bi (1 at 2.20 to 2.25 and 1 at 2.64 to 2.74 Å)", "O4": "1 B at 1.38 Å and 1 Bi at 2.12 Å (B–O–Bi 135°)"}, "shortest_distances_of_other_pairs_Å": {"Bi–B": 2.7, "Bi–Bi": 3.73}, "lowest_mixture_of_other_formulas": [{"formula": "Bi3B5O12", "space_group": "Pnma", "share_of_atoms": 0.519, "formation_energy_eV_per_atom": -2.15, "structure_is_from": "the Materials Project"}, {"formula": "Bi4O3(BO3)2", "space_group": "P2_1/c", "share_of_atoms": 0.39, "formation_energy_eV_per_atom": -1.764, "structure_is_from": "the Materials Project"}, {"formula": "O2", "space_group": "C2/m", "share_of_atoms": 0.091, "formation_energy_eV_per_atom": -0.028, "structure_is_from": "the Materials Project"}], "energy_above_that_mixture_meV_per_atom": 90}, "notes_on_the_results": {"notes": ["DFT reaches this structure both by itself and after a learned potential has taken the relaxation's first steps. No distortion of lower symmetry was looked for, except any that an order of spins or orbitals brings, so the crystal may be unstable against one.", "Another state ties with parallel spins, which are shown by convention.", "The lowest orders that were compared lie within 1 meV per magnetic atom of each other, so in this method the crystal would order only below about 10 K, if at all, unless other pairs of spins couple more strongly.", "Through its 5 O, Bi1 shares an edge with 1 Bi, and corners with 2 Bi (Bi–O–Bi 107 to 134°) and 5 B. Through its 6 O, Bi2 shares edges with 2 Bi and 2 B, and corners with 2 Bi (Bi–O–Bi 107 to 134°) and 2 B. Through its 3 O, B1 shares an edge with 1 Bi, and corners with 4 Bi. Through its 3 O, B2 shares an edge with 1 Bi, and corners with 3 Bi.", "Another structure of this formula, one from the Materials Project in space group P-1 too but with its atoms arranged differently, lies 32 meV per atom above the crystal.", "The magnetic order is undecided, since the lowest states are too close to rank with confidence.", "The gap depends on the order: in r²SCAN and on the same k-points, another state, with opposed spins and no net moment, has a gap that is 0.07 eV wider.", "The band gap is indirect, from a point near k = (0.17, 0.39, 0.06) to the zone-boundary point k = (0, 0.5, −0.5). Both edges of the gap belong to the minority spin. The least direct gap within one spin lies at a point near k = (0.14, 0.44, −0.54). Here k is in the reciprocal axes of the conventional cell."]}, "run_times": {"relaxation_and_ground_state": ["The learned potential PET-MAD, first guess at the structure, which DFT may not use (22 atoms): 18 s on 4 vCPUs (Intel Xeon).", "r²SCAN single point, 22 runs (spin-polarised): from 6 s (22 atoms, 24 k-points, light settings) to 20 s (44 atoms, 36 k-points, light settings) on 16 vCPUs (AMD EPYC), summing to 3.7 min.", "r²SCAN single point (22 atoms, 24 k-points, light settings): 10 s on 4 vCPUs (AMD EPYC).", "r²SCAN relaxation, 8 runs (spin-polarised): from 8 s (22 atoms, 24 k-points, 2 steps) to 50 s (44 atoms, 80 k-points, 2 steps) on 16 vCPUs (AMD EPYC), summing to 3.6 min.", "r²SCAN single point with band energies, 4 runs (22 atoms, spin-polarised): from 8 s (24 k-points, bands at 17 k-points) to 42 s (160 k-points, bands at 151 k-points) on 16 vCPUs (AMD EPYC), summing to 2.0 min.", "r²SCAN+SOC single point with band energies (22 atoms, 24 k-points, bands at 17 k-points): 27 s on 16 vCPUs (AMD EPYC).", "Together these used 2.6 vCPU-hours."]}}